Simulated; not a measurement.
{"formula": "AgCoCl3", "space_group": "C2/c", "property": "effective masses", "method": {"name": "r²SCAN+U+rVV10 without spin–orbit coupling or phonons, as the bare bands' conductivity masses, averaged over each edge's carriers at 300 K", "program": "The DFT code and BoltzTraP2 26.3.1"}, "notes": ["A carrier's mass is the harmonic mean over directions.", "The distance to the next band is the least at one k-point, among the states within 0.1 eV of the edge.", "The moments are held in their order, which a real crystal may have lost at 300 K. Another order, even of nearly the same energy, can halve or double a heavy mass.", "These masses can depend strongly on the U, and with the same U two codes differed by a quarter in one of our tests. Real carriers in such a crystal may hop as small polarons, which are left out.", "Coordinates of k are in the reciprocal axes of the conventional cell.", "The remaining notes are on the crystal's structure and ground state.", "In our tests on five chlorides and bromides, the gap in r²SCAN with a U was up to 1.5 eV too narrow.", "r²SCAN+U+rVV10 can choose the wrong magnetic order, or give one to a crystal that really has none."], "caution": "Some of these results are doubtful; see the notes after them.", "values": {"electron_mass_mₑ": 8.7, "electron_masses_by_direction_mₑ": {"at 16° from the normal to the bc plane": 3.8, "at 16° from c": 18, "along b": 38}, "electron_density_of_states_mass_mₑ": 6.8, "effective_density_of_conduction_states_at_300_K_per_cm3": 4.4e+20, "conduction_bottom_at": "zone-boundary point k = (0.5, 0.5, 0)", "distance_to_the_next_conduction_band_of_its_spin_eV": 0.0, "hole_mass_mₑ": 3.7, "hole_masses_by_direction_mₑ": {"at 5° from the normal to the bc plane": 2.8, "along b": 3.2, "at 5° from c": 7.3}, "hole_density_of_states_mass_mₑ": 6.7, "effective_density_of_valence_states_at_300_K_per_cm3": 4.3e+20, "valence_top_at": "zone-boundary point k = (0.5, 0.5, 0)", "distance_to_the_next_valence_band_of_its_spin_eV": 0.01}, "structure": {"cell": {"a": 12.585, "b": 11.518, "c": 6.607, "beta": 102.41}, "sites": [["Ag", "4e", 0, 0.0989, 0.25], ["Ag", "4e", 0, 0.7313, 0.25], ["Co", "8f", 0.1957, 0.4148, 0.2847], ["Cl", "8f", 0.1209, 0.0833, 0.6384], ["Cl", "8f", 0.1305, 0.2519, 0.1153], ["Cl", "8f", 0.131, 0.4249, 0.5875]], "relaxed_in": "r²SCAN+U+rVV10 (U = 2.3 eV on Co)", "starting_structure": "a calculated one from the Alexandria database"}, "ground_state": {"method": "r²SCAN+U+rVV10", "program": "dft", "energy_above_hull_meV_per_atom": 54, "magnetic_order": "antiferromagnetic"}, "notes_on_the_results": {"on_the_method": {"known_error": "We have no test on magnets or on bands as narrow as its electrons' and holes', whose masses depend strongly on the functional and the U, and whose real carriers often hop as small polarons."}}, "run_times": {"this_property": ["r²SCAN+U+rVV10 single point with band energies, 5 runs (20 atoms, 90 k-points, spin-polarised): from 49 s (bands at 61 k-points) to 3.5 min (bands at 320 k-points) on 16 vCPUs (Intel Xeon), summing to 12 min.", "BoltzTraP2, band interpolation and Boltzmann transport (20 atoms, 24 bands, 579 irreducible k-points): 10 s on 4 vCPUs (AMD EPYC).", "Together these used 3.3 vCPU-hours."]}}